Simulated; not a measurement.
{"formula": "Rb5GeP3", "space_group": "Pnma", "property": "refractive index and optical absorption", "method": {"name": "r²SCAN+rVV10 by independent particles, moved to HSE06's gap, without excitons, local fields, phonons or spin–orbit coupling", "program": "dft", "known_error": "In our tests on 54 crystals with direct gaps over 1.2 eV, it missed the refractive index measured below the gap by 3% on average, while Abbe numbers were about a quarter too high, and absorption near the edge was often only half the measured."}, "notes": ["The onsets share the error of HSE06's gap. In our tests on 150 semiconductors to which it gave 1 to 4 eV, HSE06 missed the measured gap by 0.3 eV on average, and was up to about 1 eV too narrow in ionic ones."], "caution": "The crystal's structure or ground state is in some doubt; see the notes after the results.", "structure": {"cell": {"a": 13.855, "b": 5.535, "c": 15.161}, "sites": [["Rb", "4c", 0.0539, 0.25, 0.1529], ["Rb", "4c", 0.0662, 0.25, 0.4458], ["Rb", "4c", 0.1164, 0.25, 0.6826], ["Rb", "4c", 0.2809, 0.25, 0.2869], ["Rb", "4c", 0.3554, 0.25, 0.5455], ["Ge", "4c", 0.2613, 0.25, 0.926], ["P", "4c", 0.1, 0.25, 0.9057], ["P", "4c", 0.3135, 0.25, 0.067], ["P", "4c", 0.3663, 0.25, 0.8105]], "relaxed_in": "r²SCAN+rVV10", "starting_structure": "a calculated one from the Materials Project"}, "values": {"refractive_index_at_long_wavelengths": 2.39, "electronic_permittivity": 5.72, "refractive_index_at_589_nm": 2.87, "refractive_index_at_589_nm_by_polarisation": {"along a": 3.12, "along b": 2.26, "along c": 3.17}, "birefringence_at_long_wavelengths": 0.464, "birefringence_at_589_nm": 0.917, "abbe_number": null, "onset_of_direct_absorption_at_1_per_μm_eV": 1.72, "onset_above_band_gap_eV": 0.26, "onset_of_direct_absorption_at_10_per_μm_eV": 2.27, "direct_absorption_at_589_nm_per_μm": 9.3, "efficiency_of_an_ideal_solar_cell_0.5_μm_thick_by_direct_absorption_percent": 22.9}, "ground_state": {"method": "r²SCAN+rVV10", "program": "dft", "energy_above_hull_meV_per_atom": 0, "magnetic_order": "none"}, "notes_on_the_results": {"notes": ["Every transition is moved up by 0.42 eV, which makes the least direct gap 1.63 eV, as in HSE06. The band gap in HSE06 is 1.46 eV, and without phonons nothing is absorbed between the two.", "The transition across r²SCAN+rVV10's least direct gap, at Γ, is weak: its Kane energy 2|p|²/m is 0.06 eV, as a mean over polarisations (0.00 along a, 0.00 along b and 0.18 along c). That is summed over the 2 transitions within about 0.03 eV of the lowest. The first transition at that point whose mean Kane energy is 1 eV or more lies 0.58 eV higher.", "Some polarisation reaches 1 per μm at 1.69 eV, and at 2.12 eV all of them do, a spread of 0.43 eV. By axis, it is first reached at 1.71 eV along a, 2.12 eV along b and 1.69 eV along c.", "Up to 9 eV, the mean ε₂, smoothed by 0.1 eV, has peaks of 5.5 at 2.9 eV and 8.4 at 5.2 eV.", "Light of 589 nm lies above the direct gap, so the index there is the real part of a complex one, which we haven't tested and which can change fast with the wavelength. The mean index doesn't rise from 656 nm to 486, where it is 2.86 and 2.79, so it has no Abbe number.", "Sunlight (AM1.5G) offers 30.6 mA/cm² above the band gap of 1.46 eV, of which a film 500 nm thick on a mirror, with no reflection at its front, absorbs 21.6 by direct transitions. With only the radiative loss of a perfect absorber with that gap, a film's efficiency would be 22.9%.", "The remaining notes are on the crystal's structure and ground state.", "The crystal's relaxation moved far from the starting structure.", "At its size, the gap in r²SCAN+rVV10 is typically 20 to 40% too narrow, by our tests, and can be under half the real one."]}, "run_times": {"this_property": ["HSE06 single point with band energies (36 atoms, 4 k-points, bands at 8 k-points): 43 s on 32 vCPUs (AMD EPYC).", "r²SCAN+rVV10 single point with independent-particle optics (36 atoms, 20 k-points, 348 bands, k·p interpolation between the k-points): 87 s on 16 vCPUs (AMD EPYC).", "r²SCAN+rVV10 single point with independent-particle optics (36 atoms, 20 k-points, 1 k-point for the optics, 58 empty bands): 35 s on 16 vCPUs (AMD EPYC).", "Together these used 55 vCPU-minutes."]}}